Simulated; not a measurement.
{"title": "On GaF₃(01-12) at its sixfold site, one Ga atom takes 1 HCOO in exchange for the surface's halide", "sort": "ligand exchange", "process": "A model of a step in thermal atomic layer etching. Materials and reagents are varied systematically, so this pair needn't be a known or workable etch.", "surface": "GaF₃(01-12) at its sixfold site. The reacting atom is one of the top Ga atoms, chosen for its bonds to F. It starts with 6 F as neighbours, of which 1 F is terminal.", "notation": "Each energy is that of its equation's right side less the left, so it's negative where energy is released. What isn't in square brackets is a gas.", "series": [{"series": "On fluorides and fluorinated surfaces, a metal atom takes 1 HCOO in exchange for the surface's halide", "what_changes": "the surface", "here": "GaF₃(01-12) at its sixfold site"}, {"series": "On surfaces of GaF₃, a metal atom takes 1 HCOO in exchange for the surface's halide", "what_changes": "the face or the site", "here": "GaF₃(01-12) at its sixfold site"}, {"series": "On GaF₃(01-12) at its sixfold site, one Ga atom takes 1 of an anionic ligand in exchange for the surface's halide", "what_changes": "the ligand", "here": "HCOO"}, {"series": "On GaF₃(01-12) at its sixfold site, one Ga atom takes one HCOO after another", "what_changes": "their number", "here": 1}], "method": {"slab": "The slab was cut from the crystal, at r²SCAN+rVV10's lattice, as a stoichiometric and nonpolar one whose ending the learned potential PET-MAD chose. Both its sides were relaxed in r²SCAN+rVV10 before its lowest atoms were held. For this record DFT relaxed all but the 56 held atoms of the slab's 192 (Ga₄₈F₁₄₄), in a periodic cell of 14.21 by 14.21 Å at 86° (2.01 nm²) that is 30 Å high.", "dft": "Plane-wave PAW DFT in our DFT code, with a cutoff of 570 eV (around which the plane waves fade out), the Γ point alone, Gaussian smearing of 0.02 eV and a dipole correction. Each gas is one molecule in a box, at the same cutoff. Structures were converged on r²SCAN+rVV10's own forces, to 0.03 eV/Å unless a doubt says otherwise, by our optimiser, in which a learned potential only chooses the next point. Each energy is then a single point with a search for lower electronic states, magnetic ones included. The values in HSE06-D3(BJ), rev-vdW-DF2, RPBE and ωB97M-V are such single points on r²SCAN+rVV10's structures, and not those methods' own minima or saddles. RPBE has no dispersion term, so can put a state that dispersion binds, as it does a large adsorbed molecule, far too high.", "search": "Each changed surface was searched with the potential PET-MAD-S 1.6, learned from r²SCAN without spin, with D3(BJ) added, in 144 to 816 relaxations from random starts, short hot dynamics, ligands placed anew and hops of anions. Only forms in which every ligand is whole and bonded to the reacting atom, and no other metal atom has moved by over 1.6 Å, were counted. Those counts include a deeper search, from new starts and with more moves of anions, for the surface without its Ga atom and 3 F. The vacancy was also searched without the limit on moves. Molecules' shapes and spins were searched with the learned potential OrbMol-v2. DFT relaxed the lowest one or few of each, and its own lowest is given. A lower form may exist.", "crystal": "The bulk crystal is GaF₃ in the space group R-3c, relaxed in r²SCAN+rVV10, with a 5×5×5 mesh of k-points."}, "known_errors": ["This sort missed our check against the temperatures at which chlorosilanes and TiCl₄ begin to etch fluoride powders, which tests only an order. Over 17 cases, the energy of an atom's whole removal from one flat face in r²SCAN+rVV10 put 28 of 38 like pairs (74%) in the measured order, where the mark was 75% and chance gives 50%. Those cases rest on seven slabs, and no other ligand or sort of surface was tested.", "A search with twice the effort and another seed led DFT to a form of one of the changed surfaces over 0.1 eV lower in 11 of 46 repeated cases (by up to 1.33 eV). Those repeats were made without any deeper search. On halides, slabs with 1.5 to 2.1 times the atoms changed 12 cases' energies by 0.076 eV on average (2.1% of their mean size), and by at most 0.22. VASP, on the same structures and where it found the same total moments, changed 26 cases' energies by 0.035 eV on average (1.3% of their mean size), and by at most 0.18. A finer k-mesh changed 24 cases' energies by 0.007 eV on average (0.2% of their mean size), and by at most 0.08.", "With two or more ligands on the atom, one search alone can miss a far lower form. ", "Molecules and crystals passed our check of the changes between like cases, against measured or tabulated enthalpies, which include the vibrations that these energies lack. r²SCAN+rVV10's mean errors, with their shares of the enthalpies' mean size, were 0.17 eV (5%) for 19 sublimations of halides, 0.10 eV (9%) for 13 gaseous dimers and adducts, 0.31 eV (33%) for 9 gas reactions that each exchange two to four F for Cl (half of it from InF₃ alone) and 0.33 eV (35%) for 4 reactions that form gaseous acetylacetonates. In the first two groups its values mostly lie above the enthalpies. On r²SCAN+rVV10's structures the four shares were 4, 8, 50 and 52% in HSE06-D3(BJ); 11, 10, 39 and 46% in rev-vdW-DF2; 43, 42, 41 and 53% in RPBE; 4, 5, 35 and 24% in ωB97M-V.", "Energies are electronic ones, extrapolated to no smearing, with no zero-point, thermal or entropy terms and no spin–orbit coupling. They hold for this slab and coverage, and the slab's size wasn't varied for this case.", "These are differences between minima. No barrier was calculated, nor any decomposition of the ligands, and each gas is the one written molecule, though some would condense or form larger ones."], "values": [{"quantity": "energy to take up the last ligand from its acid", "definition": "[the starting surface] + HCOOH → [the surface with 1 HCOO on its Ga atom and 1 F fewer] + HF", "eV": {"r²SCAN+rVV10": -1.15, "HSE06-D3(BJ)": -1.05, "rev-vdW-DF2": -0.96, "RPBE": -0.45, "ωB97M-V": -1.15}, "agreement": "The 4 methods with dispersion agree on the sign, and span 0.19 eV, or 17% of r²SCAN+rVV10's value. RPBE, without dispersion, has the same sign as r²SCAN+rVV10."}, {"quantity": "energy for the atom to leave with its ligands", "definition": "[the surface with 1 HCOO on its Ga atom and 1 F fewer] → [the surface without its Ga atom and 3 F] + GaF₂(HCOO)", "eV": {"r²SCAN+rVV10": 5.34, "HSE06-D3(BJ)": 4.73, "rev-vdW-DF2": 4.2, "RPBE": 2.24, "ωB97M-V": 5.09}, "agreement": "The 4 methods with dispersion agree on the sign, and span 1.14 eV, or 21% of r²SCAN+rVV10's value. RPBE, without dispersion, has the same sign as r²SCAN+rVV10."}, {"quantity": "energy for the atom to leave as its plain halide", "definition": "[the starting surface] → [the surface without its Ga atom and 3 F] + GaF₃", "eV": {"r²SCAN+rVV10": 4.67, "HSE06-D3(BJ)": 4.11, "rev-vdW-DF2": 3.62, "RPBE": 2.06, "ωB97M-V": 4.39}, "agreement": "The 4 methods with dispersion agree on the sign, and span 1.05 eV, or 22% of r²SCAN+rVV10's value. RPBE, without dispersion, has the same sign as r²SCAN+rVV10."}, {"quantity": "energy of the whole removal from this site", "definition": "[the starting surface] + HCOOH → [the surface without its Ga atom and 3 F] + GaF₂(HCOO) + HF", "eV": {"r²SCAN+rVV10": 4.2, "HSE06-D3(BJ)": 3.67, "rev-vdW-DF2": 3.24, "RPBE": 1.8, "ωB97M-V": 3.94}, "agreement": "The 4 methods with dispersion agree on the sign, and span 0.96 eV, or 23% of r²SCAN+rVV10's value. RPBE, without dispersion, has the same sign as r²SCAN+rVV10."}, {"quantity": "energy of the vacancy's healing", "definition": "[the surface without its Ga atom and 3 F] → [the surface without its Ga atom and 3 F, with its other metal atoms free to change sites]", "eV": {"r²SCAN+rVV10": -0.97, "HSE06-D3(BJ)": -0.92, "rev-vdW-DF2": -0.96, "RPBE": -1.15, "ωB97M-V": -0.94}, "agreement": "The 4 methods with dispersion agree on the sign, and span 0.05 eV, or 5% of r²SCAN+rVV10's value. RPBE, without dispersion, has the same sign as r²SCAN+rVV10."}, {"quantity": "energy of the whole removal from the bulk crystal", "definition": "[one Ga atom's share of the bulk crystal] + HCOOH → GaF₂(HCOO) + HF", "eV": {"r²SCAN+rVV10": 2.46, "HSE06-D3(BJ)": 2.1, "rev-vdW-DF2": 1.83, "RPBE": 0.88, "ωB97M-V": 2.31}, "agreement": "The 4 methods with dispersion agree on the sign, and span 0.63 eV, or 26% of r²SCAN+rVV10's value. RPBE, without dispersion, has the same sign as r²SCAN+rVV10."}], "notes": ["In the search for the surface with 1 HCOO on its Ga atom and 1 F fewer, the learned potential met a form 0.54 eV below its own lowest, in which a ligand broke up or bonded to another atom than a metal's, and which DFT didn't calculate. That form was passed over, so the state may be metastable.", "The energies of leaving and removal are to the vacancy at the atom's own site. Adding the energy of healing gives them once its neighbours have moved."], "states": {"about": "All of these are r²SCAN+rVV10's, unless a key names another method. An atom's number is its place in the cell, and a bonded neighbour is any atom within about 1.3 times the sum of the covalent radii. A slab's gap and edges are those of the whole thin slab at its k-points, surface states and underside included, so they aren't the material's own. Where a molecule has no bound empty level, its LUMO is a state of its box. The dipole is the whole cell's, and is positive where its positive end is on top. Numbers differ from state to state. Positions are those of the reacting atom, its ligands and their bonded neighbours, or of the atoms around a vacancy, with the vacuum along +z.", "each": [{"state": "the starting surface", "formula": "Ga₄₈F₁₄₄", "bonded_neighbours_Å": {"Ga46": "F182 1.74, F141 1.92, F149 1.94, F171 1.94, F168 1.96, F128 1.96"}, "bonds_that_tie_it_to_the_surface_Å": {"Ga46": [1.92, 1.94, 1.94, 1.96, 1.96]}, "bader_charges_e": {"Ga46": 2.22}, "gap_eV": {"r²SCAN+rVV10": 4.49, "HSE06-D3(BJ)": 6.03}, "band_edges_from_the_vacuum_eV": {"r²SCAN+rVV10": {"highest_filled": -10.25, "lowest_empty": -5.76}, "HSE06-D3(BJ)": {"highest_filled": -11.43, "lowest_empty": -5.4}}, "dipole_e_Å": 0.0, "positions_Å": "Ga46 4.77 7.76 15.10; F128 5.06 7.21 13.24; F141 6.63 7.32 15.37; F149 4.32 5.91 15.44; F168 5.35 9.52 14.47; F171 2.97 8.10 14.45; F182 4.41 8.32 16.70"}, {"state": "the surface with 1 HCOO on its Ga atom and 1 F fewer", "formula": "Ga₄₈CHO₂F₁₄₃", "bonded_neighbours_Å": {"Ga46": "F168 1.88, F171 1.91, F141 1.92, F149 1.92, F128 1.93, O192 1.89"}, "bonds_that_tie_it_to_the_surface_Å": {"Ga46": [1.88, 1.91, 1.92, 1.92, 1.93]}, "ligands'_bonds_to_metal_atoms_Å": ["HCOO: O192–Ga46 1.89, O194–Ga42 1.92"], "rise_from_its_starting_place_Å": -0.1, "bader_charges_e": {"Ga46": 2.22, "O192": -1.25, "O194": -1.24, "sum over the ligands": -0.62}, "gap_eV": {"r²SCAN+rVV10": 4.43, "HSE06-D3(BJ)": 5.81}, "band_edges_from_the_vacuum_eV": {"r²SCAN+rVV10": {"highest_filled": -9.66, "lowest_empty": -5.23}, "HSE06-D3(BJ)": {"highest_filled": -10.67, "lowest_empty": -4.86}}, "dipole_e_Å": 0.59, "positions_Å": "Ga42 5.04 11.22 14.88; Ga46 4.83 7.78 15.00; F128 5.03 7.12 13.19; F141 6.65 7.31 15.34; F149 4.36 5.97 15.47; F168 5.34 9.43 14.26; F171 2.98 8.08 14.62; O192 4.69 8.47 16.75; C193 5.11 9.56 17.25; O194 5.44 10.61 16.66; H195 5.19 9.57 18.34"}, {"state": "HCOOH", "formula": "CH₂O₂", "bonded_neighbours_Å": {"H1": "O2 0.97"}, "bader_charges_e": {"H1": 0.59, "O4": -1.21}}, {"state": "HF", "formula": "HF", "bonded_neighbours_Å": {"H1": "F2 0.92"}, "bader_charges_e": {"H1": 0.72, "F2": -0.72}}, {"state": "the surface without its Ga atom and 3 F", "formula": "Ga₄₇F₁₄₁", "other_starts_relaxed_by_dft_lie_higher_by_eV": [0.04, 0.28, 0.29, 0.38], "bonded_neighbours_Å": {"F178": "Ga34 1.86, Ga44 2.02", "F165": "Ga42 1.74", "F140": "Ga31 1.74", "F127": "Ga25 1.88, Ga34 1.93", "Ga34": "F147 1.80, F148 1.85, F178 1.86, F127 1.93, F170 1.94", "Ga44": "F168 1.84, F95 1.85, F171 1.87, F169 1.95, F178 2.02, F179 2.05", "Ga35": "F177 1.73, F162 1.84, F142 1.87, F149 1.89, F143 1.94"}, "gap_eV": {"r²SCAN+rVV10": 4.25, "HSE06-D3(BJ)": 5.78}, "dipole_e_Å": 0.52, "positions_Å": "Ga34 4.30 5.63 14.39; Ga35 4.36 0.48 15.04; Ga44 1.24 7.34 14.86; F127 5.02 6.93 13.16; F140 6.70 7.30 15.70; F165 5.46 9.54 14.65; F178 3.23 7.01 15.01"}, {"state": "GaF₂(HCOO)", "formula": "GaCHO₂F₂", "bonded_neighbours_Å": {"Ga1": "F3 1.72, F2 1.72, O4 1.98, O6 1.98, C5 2.29"}, "bader_charges_e": {"Ga1": 2.03, "F2": -0.71, "F3": -0.71, "O4": -1.21, "O6": -1.21}, "homo_lumo_gap_eV": {"r²SCAN+rVV10": 6.51, "HSE06-D3(BJ)": 7.94}, "positions_Å": "Ga1 8.55 9.16 7.95; F2 8.67 9.92 9.49; F3 9.06 9.98 6.51; O4 8.94 7.22 7.96; C5 7.70 7.04 7.80; O6 6.93 8.04 7.72; H7 7.30 6.02 7.73"}, {"state": "GaF₃", "formula": "GaF₃", "bonded_neighbours_Å": {"Ga1": "F4 1.72, F2 1.72, F3 1.72"}, "bader_charges_e": {"Ga1": 2.07, "F4": -0.69}}, {"state": "the surface without its Ga atom and 3 F, with its other metal atoms free to change sites", "formula": "Ga₄₇F₁₄₁", "other_starts_relaxed_by_dft_lie_higher_by_eV": [0.09, 0.1, 0.11, 0.23], "bonded_neighbours_Å": {"F168": "Ga31 1.72", "Ga31": "F168 1.72, F139 1.84, F138 1.90, F165 1.91, F127 2.01", "F165": "Ga42 1.85, Ga31 1.91", "F127": "Ga25 1.86, Ga31 2.01", "Ga34": "F140 1.72, F149 1.84, F147 1.87, F146 1.92, F171 1.93", "Ga36": "F177 1.76, F146 1.85, F89 1.87, F101 1.88, F104 1.91", "Ga44": "F95 1.85, F170 1.86, F169 1.89, F172 1.95, F97 1.98, F96 1.99", "Ga15": "F174 1.71, F179 1.89, F137 1.90, F99 1.91, F95 1.92"}, "gap_eV": {"r²SCAN+rVV10": 4.44, "HSE06-D3(BJ)": 5.98}, "dipole_e_Å": 0.3}]}, "run_times": ["r²SCAN+rVV10 relaxation in our DFT code, with the learned potential PET-MAD choosing the steps, 12 runs (188 to 195 atoms): 59 to 524 s each on 16 vCPUs (AMD EPYC, Intel Xeon).", "r²SCAN+rVV10 single point in our DFT code, with a search for lower electronic states, 12 runs (188 to 195 atoms): 106 to 352 s each on 16 vCPUs (AMD EPYC, AMD EPYC 9755, Intel Xeon).", "search for low forms with the learned potential PET-MAD and D3(BJ), 6 runs (188 to 195 atoms): 1,948 to 7,523 s each on 16 vCPUs (AMD EPYC, Intel Xeon).", "rev-vdW-DF2 single point in our DFT code, with a search for lower electronic states, 4 runs (188 to 195 atoms): 71 to 289 s each on 16 vCPUs (AMD EPYC, Intel Xeon).", "RPBE single point in our DFT code, with a search for lower electronic states, 4 runs (188 to 195 atoms): 50 to 232 s each on 16 vCPUs (AMD EPYC, Intel Xeon).", "HSE06-D3(BJ) single point in our DFT code, with a search for lower electronic states (192 atoms): 21 s on one H200.", "ωB97M-V single point in our DFT code, with a search for lower electronic states (192 atoms): 58 s on one H200.", "HSE06-D3(BJ) single point in our DFT code, with a search for lower electronic states, 3 runs (188 to 195 atoms): 686 to 738 s each on 16 vCPUs (AMD EPYC, Intel Xeon).", "a run of our DFT code that needed more memory, 3 runs (188 to 195 atoms): 745 to 1,726 s each on 16 vCPUs (Intel Xeon).", "ωB97M-V single point in our DFT code, with a search for lower electronic states, 3 runs (188 to 195 atoms): 56 to 81 s each on one H100.", "search for a molecule's low forms with the learned potential OrbMol-v2, 4 runs (2 to 7 atoms): 11 to 17 s each on 8 vCPUs (AMD EPYC).", "r²SCAN+rVV10 relaxation of a molecule in our DFT code, with the learned potential OrbMol-v2 choosing the steps, 4 runs (2 to 7 atoms): 12 to 23 s each on 16 vCPUs (AMD EPYC).", "r²SCAN+rVV10 single point of a molecule in our DFT code, with a search for lower electronic states, 4 runs (2 to 7 atoms): 29 to 61 s each on 8 vCPUs (AMD EPYC).", "rev-vdW-DF2 single point of a molecule in our DFT code, with a search for lower electronic states, 4 runs (2 to 7 atoms): 18 to 29 s each on 8 vCPUs (AMD EPYC).", "RPBE single point of a molecule in our DFT code, with a search for lower electronic states, 4 runs (2 to 7 atoms): 9 to 14 s each on 8 vCPUs (AMD EPYC).", "HSE06-D3(BJ) single point of a molecule in our DFT code, with a search for lower electronic states, 3 runs (2 to 5 atoms): 19 to 28 s each on 8 vCPUs (AMD EPYC).", "ωB97M-V single point of a molecule in our DFT code, with a search for lower electronic states, 3 runs (2 to 5 atoms): 61 to 72 s each on 8 vCPUs (AMD EPYC).", "HSE06-D3(BJ) single point of a molecule in our DFT code, with a search for lower electronic states (7 atoms): 9 s on one H200.", "ωB97M-V single point of a molecule in our DFT code, with a search for lower electronic states (7 atoms): 16 s on one H200.", "r²SCAN+rVV10 single point of the bulk crystal in our DFT code, with a search for lower electronic states (8 atoms): 5 s on 16 vCPUs (AMD EPYC).", "rev-vdW-DF2 single point of the bulk crystal in our DFT code, with a search for lower electronic states (8 atoms): 5 s on 16 vCPUs (AMD EPYC).", "RPBE single point of the bulk crystal in our DFT code, with a search for lower electronic states (8 atoms): 4 s on 16 vCPUs (AMD EPYC).", "HSE06-D3(BJ) single point of the bulk crystal in our DFT code, with a search for lower electronic states (8 atoms): 56 s on 16 vCPUs (AMD EPYC).", "ωB97M-V single point of the bulk crystal in our DFT code, with a search for lower electronic states (8 atoms): 18 s on one H200."]}